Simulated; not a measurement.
{"formula": "Sc6MnIn2", "space_group": "P-62m", "property": "orbital make-up of the electronic states", "method": {"name": "r²SCAN, with Löwdin's projections of the states", "program": "our DFT code", "known_error": "In our tests on 61 crystals, our DFT code and VASP agreed within 0.05 eV on a centre and 1 point on a share nine times in ten, but another choice of orbitals often changes a share by 10 to 60% of itself, and typically moves a centre by 0.1 eV, or by 0.3 for an early metal's d and 0.7 for a metal's p."}, "notes": ["Our DFT code projects the states on free atoms' orbitals, made orthogonal by Löwdin's method, and our own script averages over energy, so counts and shares are approximate.", "A shell's centre is the mean energy of the middle 80% of its filled states, over all its element's atoms, and its marks are the means around their 10% and 90% points. Its count includes its share of the bonds, so a formally empty shell has one too.", "Energies are from the Fermi level, and states are counted down to −12 eV, or −17 for Sc 3d, In 5s and In 5p. A shell may have gaps between its marks, so its centre is a mean and needn't be a level. Weight in a distant band can pull a mark far out, and the centre too.", "Densities of states are of both spins, and are converged to about 5%, except beside narrow peaks and in dips. Those at the Fermi level are averaged over about 0.1 eV, so beside a steep edge they take in its tail.", "The rest of the states lies in shells that aren't named, such as most elements' outer s, or in no orbital, as between the atoms. Most metals' empty p shells aren't projected on, so their neighbours' counts and shares take in part of that weight.", "The d shell of Sc is wide enough to take in part of the neighbours' states, so its weight in the filled states and at the Fermi level can be too high.", "These states are calculated without spin–orbit coupling, which would split In 5p.", "The remaining notes are on the crystal's structure and ground state.", "r²SCAN can give a metal moments that are too large, or that the real one lacks, and can choose the wrong order."], "structure": {"cell": {"a": 8.194, "c": 3.553}, "sites": [["Sc", "3f", 0.3859, 0, 0], ["Sc", "3g", 0.7446, 0, 0.5], ["Mn", "1a", 0, 0, 0], ["In", "2d", "1/3", "2/3", 0.5]], "relaxed_in": "r²SCAN", "starting_structure": "a calculated one from the Alexandria database"}, "values": {"filled_shells": {"Sc 3d": {"electrons_per_atom": 1.8, "centre_eV": -1.23, "lower_mark_eV": -3.4, "upper_mark_eV": -0.3}, "Mn 3d": {"electrons_per_atom": 5.6, "centre_eV": -3.08, "lower_mark_eV": -3.5, "upper_mark_eV": -1.2}, "In 5s": {"electrons_per_atom": 1.3, "centre_eV": -5.72, "lower_mark_eV": -7.1, "upper_mark_eV": -2.9}, "In 5p": {"electrons_per_atom": 2.8, "centre_eV": -1.87, "lower_mark_eV": -4.2, "upper_mark_eV": -0.6}}, "states_at_the_fermi_level_per_eV_per_atom": 0.71, "mean_states_per_eV_per_atom_in_ranges_from_the_fermi_level": {"−1.5 to 0 eV": 0.89, "−0.3 to 0 eV": 0.66, "0 to 0.3 eV": 0.91, "0 to 1.5 eV": 1.15}, "shares_at_the_fermi_level_percent": {"Sc 3d": 74, "Mn 3d": 9, "In 5p": 8, "the rest": 9}, "states_at_the_fermi_level_per_eV_per_atom_of_its_element": {"Sc 3d": 0.79, "Mn 3d": 0.55, "In 5s": 0.015, "In 5p": 0.24}}, "ground_state": {"method": "r²SCAN", "program": "our DFT code", "energy_above_hull_meV_per_atom": 44, "magnetic_order": "ferrimagnetic"}, "notes_on_the_results": {"notes": ["Within 1.5 eV of the Fermi level the density of states, per eV and atom and averaged over about 0.1 eV, is highest (1.47) at +0.80 eV. Within 1.5 eV of the Fermi level it is lowest (0.61) at −1.35 eV."]}, "run_times": {"this_property": ["Our DFT code, r²SCAN single point with density of states (9 atoms, 250 k-points, 1,900-point k-mesh for the density of states, spin-polarised): 32 s on 16 vCPUs (AMD EPYC)."]}}